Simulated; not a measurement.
{"formula": "Mg3TiPt12", "space_group": "P4/mmm", "property": "Bader charges", "method": {"name": "r²SCAN, with Bader's analysis of the density", "program": "our DFT code", "known_error": "In our tests on over 100 crystals, our DFT code's and VASP's mean charges of an element differed by 0.01 e in the median, and by about 0.3 e at most, in perchlorates, where our DFT code's match a calculation with all the electrons."}, "notes": ["Sites are numbered by element in the order of the structure's list, and are given only where an element's atoms differ by 0.05 e or more.", "A Bader charge is not an oxidation state: in a salt it's usually smaller, and in an alloy it also counts how the atoms share the space.", "Our own script averages the atoms' charges, and gives any maximum of the density on a bond between two like atoms of a non-metal or metalloid to those atoms.", "Electrons between the atoms, as in an electride, count as an atom's unless the density has a maximum there.", "The values leave out spin–orbit coupling."], "values": {"mean_charges_e": {"Mg": 1.66, "Ti": 1.7, "Pt": -0.56}, "charges_of_unlike_sites_e": {"Pt1": -0.55, "Pt2": -0.5, "Pt3": -0.59, "Pt4": -0.56, "Pt5": -0.55}, "mean_basin_volumes_Å3": {"Mg": 4.9, "Ti": 8.6, "Pt": 18.2}}, "structure": {"cell": {"a": 3.924, "c": 15.695}, "sites": [["Mg", "1a", 0, 0, 0], ["Mg", "2g", 0, 0, 0.2495], ["Ti", "1b", 0, 0, 0.5], ["Pt", "1c", 0.5, 0.5, 0], ["Pt", "1d", 0.5, 0.5, 0.5], ["Pt", "2h", 0.5, 0.5, 0.2512], ["Pt", "4i", 0, 0.5, 0.1253], ["Pt", "4i", 0, 0.5, 0.378]], "relaxed_in": "r²SCAN", "starting_structure": "a calculated one from the Alexandria database"}, "ground_state": {"method": "r²SCAN", "program": "our DFT code", "energy_above_hull_meV_per_atom": 3, "magnetic_order": "none"}, "run_times": {"this_property": ["Our DFT code, r²SCAN single point with Bader charges (16 atoms, 864 k-points): 13 s on 16 vCPUs (AMD EPYC)."]}}